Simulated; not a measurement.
{"formula": "DyP5", "space_group": "P2_1/m", "property": "band gap under pressure", "method": {"name": "r²SCAN, from cells of slightly less and more volume with the shape and atoms relaxed, at 0 K", "program": "our DFT code", "known_error": "In our tests of r²SCAN on nine mostly stiff crystals without moments, the gap's dE/d ln V was on average 1.0 eV from the measured one and its dE/dP 7 meV per GPa, though a soft crystal's error per GPa can be many times that; none of those tests used our PAW files with 4f in the core."}, "notes": ["With 4f held in the core, the band edges are those of the other electrons, and the real crystal may have a 4f level between them.", "The remaining notes are on the crystal's structure and ground state.", "Dy is calculated as trivalent, with its 4f electrons held in the core, so their moment and levels are left out. Its PAW file is pslibrary's, regenerated with an added f projector that was set by agreement with VASP."], "caution": "Some of these results are doubtful; see the notes after them.", "values": {"gap_slope_with_pressure_meV_per_GPa": -21.1, "gap_slope_with_log_volume_eV": 1.45, "least_direct_gap_slope_with_log_volume_eV": 0.82, "hydrostatic_bulk_modulus_GPa": 68.5}, "structure": {"cell": {"a": 4.958, "b": 9.404, "c": 5.356, "beta": 102.34}, "sites": [["Dy", "2e", 0.0034, 0.25, 0.3476], ["P", "2e", 0.2795, 0.25, 0.8942], ["P", "4f", 0.2875, 0.529, 0.4035], ["P", "4f", 0.3845, 0.5921, 0.045]], "relaxed_in": "r²SCAN", "starting_structure": "a calculated one from the Materials Project"}, "ground_state": {"method": "r²SCAN", "program": "our DFT code", "energy_above_hull_meV_per_atom": 0, "band_gap_eV": 0.3, "magnetic_order_without_4f_moments": "none"}, "notes_on_the_results": {"notes": ["With 1% less and more volume (steps of 0.01 in ln V), and the shape and atoms relaxed, the pressure changes by +0.70 and −0.67 GPa, which is a bulk modulus of 68.5 GPa. Each 1% of volume changes a by 0.46%, b by 0.22% and c by 0.28%, and the angles too.", "The r²SCAN gap changes by −15 meV when squeezed and by +14 meV when stretched, so dE/d ln V is 1.45 eV and dE/dP is −21.1 meV per GPa.", "The least direct gap changes by −8 meV when squeezed and by +8 meV when stretched, so its dE/d ln V is 0.82 eV and its dE/dP is −12.0 meV per GPa.", "A slope of under 1 eV in the volume is within the method's error, so even its sign is unsure.", "The remaining notes are on the crystal's structure and ground state.", "In r²SCAN, a gap as narrow as this crystal's is often half the real one, or less."]}, "run_times": {"this_property": ["Our DFT code, r²SCAN relaxation in a fixed cell, 7 runs (12 atoms, 168 k-points): from 6 s (1 step) to 25 s (5 steps) on 16 vCPUs (AMD EPYC), summing to 99 s.", "Our DFT code, r²SCAN single point with band energies, 3 runs (12 atoms, 108 k-points): from 11 s (bands at 179 k-points) to 14 s (bands at 167 k-points) on 16 vCPUs (AMD EPYC), summing to 38 s.", "Together these used 37 vCPU-minutes."]}}